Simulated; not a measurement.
{"formula": "CrPSe3S", "space_group": "C2/m", "property": "one free layer's structure and bands, and the energy to peel it off the crystal", "method": {"name": "r²SCAN+rVV10, with HSE06 for the gap that is marked so", "program": "dft", "known_error": "Layers with moments or a Hubbard U are all but untested against measurement, and in our tests of r²SCAN+rVV10 on others its exfoliation energies lay within the wide scatter of measurements for three crystals and 35% under the one measurement for a fourth, the gaps of 11 monolayers were on average a fifth narrower than tunnelling spectra give on a substrate (which itself narrows them), and the ionisation energies of three dichalcogenides were within 0.15 eV of the usual values on a substrate, so that with the narrow gaps their affinities came out 0.4 to 0.6 eV too large, while wide-gap BN's ionisation energy was 1.5 eV too small. Those tests were all without HSE06."}, "notes": ["The layer's values leave out spin–orbit coupling.", "The free layer keeps the order of spins that it has within the crystal, though the crystal as a whole is antiferromagnetic, and no other was tried.", "The shortest contact between the crystal's layers is Se–Se.", "The layer was relaxed with about 14 Å of vacuum between its images, keeping its symmetry, and wasn't tested for distortions or unstable vibrations. Its cell is converged to about 0.3% by its stress, with any steps made between relaxations in fixed cells.", "The space group and the ground state are the bulk crystal's, as are the sizes of the errors in the later notes, though their warnings about the method hold for the layer too.", "The remaining notes are on the crystal's structure and ground state.", "Without a U, the gap in r²SCAN+rVV10 of a compound with moments on an open d shell can be several times too narrow.", "r²SCAN+rVV10 can choose the wrong magnetic order, or give one to a crystal that really has none."], "caution": "Some of these results are doubtful; see the notes after them.", "structure": {"free_layer": {"layer_group_in_its_standard_setting": "c2/m11", "cell": {"a": 6.731, "b": 6.731, "gamma": 112.42}, "columns": ["element", "x", "y", "height_Å", "moment_within_its_sphere_μB"], "atoms": [["Cr", 0.2482, 0.2482, 0.0, 2.84], ["Cr", 0.7518, 0.7518, 0.0, 2.84], ["P", 0.2873, 0.7127, -1.054, 0.02], ["P", 0.7127, 0.2873, 1.054, 0.02], ["Se", 0.1182, 0.3986, -1.966, -0.01], ["Se", 0.6014, 0.8818, -1.966, -0.01], ["Se", 0.625, 0.375, -0.973, -0.08], ["Se", 0.375, 0.625, 0.973, -0.08], ["Se", 0.3986, 0.1182, 1.966, -0.01], ["Se", 0.8818, 0.6014, 1.966, -0.01], ["S", 0.1008, 0.8992, -1.191, -0.02], ["S", 0.8992, 0.1008, 1.191, -0.02]], "relaxed_in": "r²SCAN+rVV10"}, "bulk_crystal": {"cell": {"a": 11.249, "b": 7.478, "c": 6.41, "beta": 92.38}, "sites": [["Cr", "4g", 0, 0.2486, 0], ["P", "4i", 0.2905, 0, 0.1606], ["Se", "4i", 0.3721, 0, 0.8448], ["Se", "8j", 0.1341, 0.2581, 0.696], ["S", "4i", 0.1052, 0, 0.1846]], "relaxed_in": "r²SCAN+rVV10", "starting_structure": "a calculated one from the Open Quantum Materials Database"}}, "values": {"exfoliation_energy_meV_per_Å2": 17.8, "exfoliation_energy_meV_per_atom": 63, "layer_band_gap_eV": 0.94, "layer_gap_is_direct": true, "layer_least_direct_gap_within_one_spin_eV": 1.28, "layer_valence_top_at": "Γ", "layer_conduction_bottom_at": "Γ", "layer_band_gap_hse06_eV": 1.62, "layer_ionisation_energy_eV": 5.6, "layer_electron_affinity_eV": 4.66, "layer_magnetic_order": "ferromagnetic", "layer_net_moment_μB_per_formula_unit": 3.0, "layer_thickness_between_outermost_nuclei_Å": 3.93, "layer_strain_when_freed_percent": {"least": -0.5, "greatest": 0.1}, "layer_spacing_in_the_crystal_Å": 6.4, "shortest_contact_between_layers_Å": 3.7}, "ground_state": {"method": "r²SCAN+rVV10", "program": "dft", "energy_above_hull_meV_per_atom": 12, "magnetic_order": "antiferromagnetic"}, "notes_on_the_results": {"notes": ["The edges of the layer's gap belong to opposite spins.", "Where the edges lie is less sure than the gap, since other valleys may come close.", "In HSE06, by the DFT code, at the same positions and without spin–orbit coupling, the layer's gap is 1.62 eV. The crystal's gap in HSE06 is 1.44 eV."]}, "run_times": {"this_property": ["r²SCAN+rVV10 single point, 10 runs (spin-polarised): from 11 s (12 atoms, 25 k-points, cell with vacuum) to 82 s (24 atoms, 75 k-points) on 16 vCPUs, summing to 7.8 min.", "r²SCAN+rVV10 relaxation in a fixed cell, 4 runs (12 atoms, 25 k-points, spin-polarised, cell with vacuum): from 13 s to 17 s (both of those: 6 steps) on 16 vCPUs (AMD EPYC), summing to 60 s.", "r²SCAN+rVV10 single point with band energies, 2 runs (12 atoms, 25 k-points, spin-polarised, cell with vacuum): 22 s (bands at 22 k-points) and 34 s (bands at 85 k-points) on 16 vCPUs (AMD EPYC).", "HSE06 single point with band energies (12 atoms, 9 k-points, bands at 5 k-points, spin-polarised, cell with vacuum): 38 s on 16 vCPUs (AMD EPYC).", "HSE06 single point with band energies (24 atoms, 18 k-points, bands at 3 k-points, spin-polarised): 37 s on 32 vCPUs (AMD EPYC).", "Together these used 3.1 vCPU-hours."]}}